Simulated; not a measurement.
{"step": "CH3CH2CH2* → CH3CH2CH* + H*", "face": "TaSi₂(10-12)", "about": "Part of a network of reactions for the thermal atomic layer deposition of TaSi2 on itself. The slab was cut from the crystal at rev-vdW-DF2's lattice (a = 4.800, c = 6.586 Å), and is 7.6 Å thick, with its lowest 52% of atoms held and Si outermost. In rev-vdW-DF2 it had the lowest surface energy of 24 endings of 6 low-index faces that aren't polar, each in its smallest cell, at chemical potentials midway between those of the film's equilibria with its two neighbouring solids. In rev-vdW-DF2's tests of this slab with Cl, CO and an adatom, a finer k-mesh than the energies' moved an energy of adsorption by up to 0.009 eV (0.6%), a wider cell (where the site was the same) by 0.01 eV (0.7%), and more held layers by 0.06 eV (3.8%), where the percentages are of those energies' mean size.", "method": "Plane-wave PAW DFT in our DFT code. rev-vdW-DF2 made the structures and vibrations, from starts that learned potentials proposed, and r²SCAN+rVV10, optB88-vdW and RPBE are single points on those structures. optB88-vdW is close kin to rev-vdW-DF2, so their agreement shows little, and RPBE has no dispersion, so it binds large fragments too weakly. A star marks what is adsorbed. Each fragment is alone in its cell on a clean face, where a film that grows is crowded and rough. Energies are electronic, with no zero-point energy unless they say so. The slab is Ta27Si60, with its lowest 45 atoms held, in a cell of 1.53 nm² by 25 Å, with a dipole correction. Its k-mesh is 2×2 shifted for structures and 3×3 shifted for energies, which are extrapolated from a Gaussian smearing of 0.2 eV. Each energy had a search for lower electronic states. rev-vdW-DF2's also tested for a magnet, and the other methods have spin only where it found one. Wavenumbers are with the slab held still, so by the reduced mass the stretch of a bond to one of its atoms is too low, by up to about half where that atom is much the lighter. Reactants and products are each at their lowest found, and apart, from runs that aren't among those timed here. Atoms count as bonded within 1.22 times the sum of their covalent radii plus 0.1 Å, and hollows of different stacking aren't told apart.", "search": "The learned potential PET-MAD began 18 scans and 40 guesses with the bonds half made, and refined the lowest, which it also tried at 24 other places. Another learned potential climbed from 32 copies of the lowest tops. DFT tried 3 of the lowest paths, and a lower one may exist. Moves between sites and conformers are taken to be faster than the step. One calculator jumped between all these structures, which is the likely cause of any warning on its trajectory's energy.", "known_errors": ["Against 15 barriers of small molecules on Ru, Rh, Ir and NiAl, derived from measurements (three are those of functionals that match molecular beams, one of them RPBE), the mean absolute error was 0.41 eV (46% of the mean size) in rev-vdW-DF2, 0.50 (55%) in r²SCAN+rVV10, 0.35 (39%) in optB88-vdW and 0.16 (18%) in RPBE. On average rev-vdW-DF2 put the 7 from the gas 0.56 eV (77%) too low, the 5 splittings on the surface 0.29 eV (31%) too low and the 3 recombinations 0.28 eV (22%) too high. In rev-vdW-DF2, 29 differences between them of over 0.2 eV (0.87 on average) were 58% off, and 86% had the right sign. So rev-vdW-DF2 missed our pass mark (0.2 eV and 25%, with differences under 50% off and 85% right in sign). RPBE met it. Trends between faces are barely tested. No measured case had a halogen, a precursor or a large ligand, or was on Mo or a silicide.", "A random 162 steps were searched again on PET-MAD alone, about three times as hard and from another seed. In rev-vdW-DF2 its top was over 0.1 eV lower (about 14% of a typical barrier) in 24, and that much higher in 11. Only 10 of the lower ones were converged saddles that lead to the products, and those were at most 0.5 eV lower.", "As a test of the program alone, VASP made r²SCAN+rVV10 single points on the same structures for 1099 steps of smaller fragments without spin. Its barriers differed from our DFT code's by a mean 0.004 eV (0.6% of their mean size), and by at most 0.03."], "outcome": "The top is a saddle that was converged on DFT's forces, with a negative curvature along its mode. DFT relaxations from its two sides gave the structures before and after it. Those could stop at 0.05 eV/Å, so either may be a shelf and no true minimum.", "top_above_the_reactants_eV": {"rev-vdW-DF2": 0.76, "r²SCAN+rVV10": 0.87, "optB88-vdW": 0.78, "RPBE": 0.85, "range": "0.11 eV, 13% of their mean size (0.11 eV without RPBE)"}, "reaction_energy_eV": {"rev-vdW-DF2": 0.18, "r²SCAN+rVV10": 0.18, "optB88-vdW": 0.2, "RPBE": 0.41, "range": "0.23 eV, 95% of their mean size (0.02 eV without RPBE)", "signs": "agree"}, "rates": {"about": "By transition-state theory, at kT/h over the highest in free energy of the top and the two sides, with no tunnelling, diffusion or count of equivalent paths. Where two fragments meet, a constant is per site, and is to be multiplied by both coverages. The adsorbate's atoms vibrate harmonically on a rigid slab, with imaginary modes and those under 50 cm⁻¹ raised to that, which understates the entropy of what is loosely bound.", "°C": [200, 300, 400], "forward": {"rev-vdW-DF2_zero_point_change_to_the_top_eV": -0.14, "rev-vdW-DF2_prefactor_over_the_top_at_300_°C_per_s": "4.0e+12", "log10_rate_constant_per_s": {"rev-vdW-DF2": [6.0, 7.2, 8.0], "r²SCAN+rVV10": [4.8, 6.2, 7.2], "optB88-vdW": [5.7, 7.0, 7.9], "RPBE": [5.0, 6.4, 7.3], "range": [1.2, 1.0, 0.8], "range_without_RPBE": [1.2, 1.0, 0.8]}}, "backward": {"rev-vdW-DF2_zero_point_change_to_the_top_eV": -0.02, "rev-vdW-DF2_prefactor_over_the_top_at_300_°C_per_s": "1.1e+13", "log10_rate_constant_per_s": {"rev-vdW-DF2": [7.0, 8.1, 8.9], "r²SCAN+rVV10": [5.8, 7.1, 8.1], "optB88-vdW": [7.0, 8.1, 8.9], "RPBE": [8.5, 9.4, 10.0], "range": [2.7, 2.3, 1.9], "range_without_RPBE": [1.2, 1.0, 0.8]}}}, "in_rev-vdW-DF2": {"apart": {"CH3CH2CH2*": "C to 1 Si and 1 Ta; H to 1 Ta", "CH3CH2CH*": "C to 2 Si and 1 Ta; H to 1 Ta", "H*": "H to 1 Si and 1 Ta"}, "along_the_path": {"before": {"eV_against_the_top_on_the_structures_mesh": -0.75, "parting_C1–H2_Å": 1.15, "bonded": "C to 1 Si and 1 Ta; H to 1 Ta"}, "top": {"eV_against_the_top_on_the_structures_mesh": 0.0, "parting_C1–H2_Å": 1.77, "bonded": "C to 1 Si and 1 Ta; H to 1 Ta"}, "after": {"eV_against_the_top_on_the_structures_mesh": -0.32, "parting_C1–H2_Å": 2.57, "bonded": "C to 1 Si and 1 Ta; H to 1 Si and 1 Ta"}}, "at_the_top": {"bonds_to_the_slab_Å": {"C1–Si(s)": [1.88], "C1–Ta(s)": [2.42], "H2–Ta(s)": [1.84]}, "own_bonds_Å": {"C1–C4": 1.53, "C4–C7": 1.53}, "bader_charge_e": -1.06, "bader_charges_e": {"C1": -0.93, "C4": 0.07, "C7": 0.03}, "work_function_eV": {"clean": 4.94, "with_it": 4.64}, "d_band_centre_of_the_bonded_atoms_when_clean_eV": 0.62, "largest_move_of_a_slab_atom_Å": 0.12, "wavenumbers_cm-1": "914i 55 95 148 230 253 280 381 550 605 756 882 944 994 1040 1048 1177 1257 1303 1357 1416 1441 1448 1655 2904 2929 2936 2955 2998 3008", "structure_Å": "C1 0.00 0.00 1.29; H2 1.39 1.05 0.98; H3 -0.50 0.91 1.65; C4 0.55 -0.84 2.45; H5 1.00 -1.76 2.06; H6 -0.31 -1.16 3.07; C7 1.55 -0.09 3.33; H8 2.45 0.19 2.77; H9 1.10 0.84 3.72; H10 1.85 -0.70 4.19; Ta(s) 1.28 0.36 -0.73; Si(s) -1.11 -0.86 0.04"}}, "run_times": ["a search for a fragment's poses with the learned potential PET-MAD (97 atoms): 474 s on 16 vCPUs (AMD EPYC).", "a search for a step's saddles with the learned potential PET-MAD (97 atoms): 1,030 s on 16 vCPUs (AMD EPYC).", "rev-vdW-DF2 search for a saddle and its ends in our DFT code, with the learned potential PET-MAD choosing the steps (97 atoms): 830 s on 16 vCPUs (AMD EPYC).", "rev-vdW-DF2 relaxation of a slab in our DFT code (87 atoms): 36 s on 16 vCPUs (AMD EPYC).", "rev-vdW-DF2 single point on a slab in our DFT code, with a search for lower electronic states, 3 runs (87 to 97 atoms): 24 to 434 s each on 16 vCPUs (AMD EPYC, Intel Xeon).", "r²SCAN+rVV10 single point on a slab in our DFT code, with a search for lower electronic states, 2 runs (87 to 97 atoms): 135 to 730 s each on 16 vCPUs (AMD EPYC, Intel Xeon).", "optB88-vdW single point on a slab in our DFT code, with a search for lower electronic states, 2 runs (87 to 97 atoms): 43 to 70 s each on 16 vCPUs (AMD EPYC).", "RPBE single point on a slab in our DFT code, with a search for lower electronic states, 2 runs (87 to 97 atoms): 48 to 49 s each on 16 vCPUs (AMD EPYC).", "searches for saddles and their ends with a learned potential, and not DFT (97 atoms): 19 s on one shared H100.", "rev-vdW-DF2 force constants of an adsorbate by finite differences in our DFT code, 2 runs (97 atoms): 525 to 2,214 s each on 16 vCPUs (AMD EPYC, Intel Xeon)."]}